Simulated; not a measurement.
{"formula": "AgNi2AuO4", "space_group": "P-6m2", "property": "magnetic ground state among collinear orders", "method": {"name": "r²SCAN+U (U = 2.4 eV on Ni)", "program": "dft", "known_error": "On oxides and halides with a U in our tests, it told rightly whether a magnet has a net moment or is an antiferromagnet in 158 of 184, missed measured ordered moments by 0.3 μB on average, and gave an order to 10 of 11 that really have none. Its competing phases and elements may have used any of our builds. Put on one zero, their energies agreed within 0.13 meV per atom in nine of ten, but about one magnetic run in fifty ended in another state."}, "notes": ["The moments are spins alone, and a site's is that within a sphere whose radius is about 0.4 of its atom's shortest bond.", "A label such as O1 counts that element's sites, in the structure's order.", "The values with spin–orbit coupling rest on a further run, with no atom moved and the spins started along c. All the others leave it out.", "The polarisation is averaged over about 0.1 eV.", "Moments that are too large can reverse the polarisation's sign, as they do in iron."], "caution": "Some of these results are doubtful; see the notes after them.", "structure": {"cell": {"a": 2.965, "c": 12.115}, "sites": [["Ag", "1a", 0, 0, 0], ["Ni", "2h", "1/3", "2/3", 0.2509], ["Au", "1f", "2/3", "1/3", 0.5], ["O", "2g", 0, 0, 0.1694], ["O", "2i", "2/3", "1/3", 0.3343]], "relaxed_in": "r²SCAN+U (U = 2.4 eV on Ni)", "starting_structure": "a calculated one from the Open Quantum Materials Database"}, "values": {"magnetic_order": "ferromagnetic", "kind_of_order_is_decided_in_this_method": true, "net_moment_μB_per_formula_unit": 2.09, "magnetisation_T": 0.26, "site_moments_μB": {"Ag": -0.09, "Ni": 1.33, "Au": -0.14, "O1": -0.1, "O2": -0.09}, "spin_polarisation_at_fermi_level_percent": 65, "with_spin_orbit": {"sizes_of_spin_moments_μB": {"Ni": 1.34, "Au": 0.15}, "net_spin_moment_μB_per_formula_unit": 2.12}, "without_it_on_the_same_k_points": {"sizes_of_spin_moments_μB": {"Ni": 1.33, "Au": 0.17}, "net_spin_moment_μB_per_formula_unit": 2.05}, "list_of_orders": [{"order": "parallel spins", "energy_meV_per_magnetic_atom": 0}, {"order": "spins opposed in none of the Ni–Ni pairs at 2.96 Å, none at 5.14 Å and all at 6.08 Å", "energy_meV_per_magnetic_atom": 12.3}, {"order": "spins opposed in 2/3 of the Ni–Ni pairs at 2.96 Å, 2/3 at 5.14 Å and none at 6.08 Å", "energy_meV_per_magnetic_atom": 27}, {"order": "spins opposed in 2/3 of the Ni–Ni pairs at 2.96 Å, 2/3 at 5.14 Å and all at 6.08 Å", "energy_meV_per_magnetic_atom": 29}]}, "ground_state": {"method": "r²SCAN+U", "program": "dft", "energy_above_hull_meV_per_atom": 6}, "notes_on_the_results": {"notes": ["By their coarse meshes of k-points, the list's energies can be several meV off.", "This is the lowest state found from 13 collinear starts. The list's distances and energies, per Ni, are from rougher runs with fewer k-points, on the structure relaxed from parallel spins. With the two compared states relaxed and with the full k-points, the best other state lies 9.8 meV per Ni higher. The list leaves out further states, from +63 up.", "The electrons with a U may settle in several states, and this is the lowest that a search found in this cell.", "It isn't a half-metal: the minority spin has a gap of 1.97 eV, but the Fermi level lies 0.11 eV below it.", "The crystal comes out as a metal with its U, which suits insulators: a U favours moments, and an order of charges or orbitals that would open a gap can be missed."]}}